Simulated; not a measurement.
{"formula": "Sm2Fe17N3", "space_group": "R-3m", "property": "relaxed structure and formation energy", "method": {"name": "r²SCAN", "program": "our DFT code", "known_error": "On magnetic metals in our tests, it missed measured formation enthalpies by 0.08 eV per atom and volumes by 2% on average. Its competing phases and elements may have used any of our builds. Put on one zero, their energies agreed within 0.13 meV per atom in nine of ten, but about one magnetic run in fifty ended in another state."}, "notes": ["A learned potential took the relaxation's first steps, and DFT finished it. No distortion of lower symmetry was looked for, except any that an order of spins or orbitals brings, so the crystal may be unstable against one.", "The hull is built from a list of measured and predicted phases of these elements, in the same method. Most of those were relaxed by a learned potential and then loosely by DFT, which in a few left the potential's cell as it was.", "The states at the Fermi level are averaged over about 0.1 eV.", "A label such as Fe1 counts that element's sites, in the structure's order.", "Our list of phases has no other structure of this formula, so none was compared.", "Sm is calculated as trivalent, with its 4f electrons held in the core, so their moment and levels are left out. Its PAW file is pslibrary's, regenerated with an added f projector that was set by agreement with VASP.", "Holding 4f in the core leaves false steps in formation energy from one lanthanide to the next. The energy above the hull mostly cancels these steps. A frozen 4f shell overstates the lanthanides' contraction.", "r²SCAN can give a metal moments that are too large, or that the real one lacks, and can choose the wrong order.", "r²SCAN puts the magnetic metals Cr, Fe and Co too low in energy beside many of their compounds, so this crystal's energy above the hull may be too high."], "structure": {"cell": {"a": 8.748, "c": 12.589}, "sites": [["Sm", "6c", 0, 0, 0.3419], ["Fe", "6c", 0, 0, 0.0953], ["Fe", "9d", 0.5, 0, 0.5], ["Fe", "18f", 0.2829, 0, 0], ["Fe", "18h", 0.1618, 0.8382, 0.1799], ["N", "9e", 0.5, 0, 0]], "relaxed_in": "r²SCAN", "before_relaxation": {"source": "a calculated one from the Materials Project", "space_group": "R-3m", "cell": {"a": 8.679, "c": 12.564}, "sites": [["Sm", "6c", 0, 0, 0.3418], ["Fe", "6c", 0, 0, 0.0941], ["Fe", "9d", 0.5, 0, 0.5], ["Fe", "18f", 0.2822, 0, 0], ["Fe", "18h", 0.1618, 0.8382, 0.1806], ["N", "9e", 0.5, 0, 0]]}}, "values": {"formation_energy_eV_per_atom": -0.257, "energy_above_hull_meV_per_atom": 98, "band_gap_eV": 0.0, "states_at_fermi_level_per_eV_per_atom": 0.39, "unenhanced_sommerfeld_coefficient_mJ_per_K2_per_mol_of_atoms": 0.92, "density_g_per_cm3": 7.71, "volume_Å3_per_atom": 12.64, "magnetic_order_without_4f_moments": "ferromagnetic", "kind_of_order_is_decided_in_this_method": true, "net_moment_without_4f_moments_μB_per_formula_unit": 44.59, "dimensions_of_bonding": 3, "is_polar": false, "nearest_neighbours_Å": {"Fe–N": 1.9, "Fe–Fe": 2.4, "Sm–N": 2.53}, "neighbours": {"Sm": "3 N at 2.53 Å and 19 Fe at 3.10 to 3.38 Å", "Fe1": "13 Fe at 2.40 to 2.75 Å and 1 Sm at 3.10 Å", "Fe2": "10 Fe (4 at 2.47, 4 at 2.49 and 2 at 2.68 Å) and 2 Sm at 3.35 Å", "Fe3": "1 N at 1.90 Å, 10 Fe at 2.47 to 2.75 Å and 2 Sm at 3.16 Å", "Fe4": "1 N at 1.93 Å, 9 Fe at 2.49 to 2.71 Å and 3 Sm (1 at 3.18, 1 at 3.19 and 1 at 3.38 Å)", "N": "4 Fe (2 at 1.90 and 2 at 1.93 Å) and 2 Sm at 2.53 Å [NFe₄Sm₂ octahedron]"}, "shortest_distances_of_other_pairs_Å": {"Sm–Sm": 3.98}, "lowest_mixture_of_other_formulas": [{"formula": "Fe", "share_of_atoms": 0.727}, {"formula": "Sm2FeN3", "space_group": "Immm", "share_of_atoms": 0.273, "formation_energy_eV_per_atom": -1.3, "structure_is_by_analogy": true}], "energy_above_that_mixture_meV_per_atom": 98}, "measured": ["The measured magnetic order of its Fe atoms is ferromagnetic, at 10 K, by Mössbauer spectroscopy, on a powder (Nasu et al., Transactions of the Materials Research Society of Japan, 1994).", "The measured Curie temperature of its Fe atoms is 746 K, on a powder (quoted by Trinh et al., Science and Technology of Advanced Materials, 2021).", "The measured direction of the moments is along c (quoted by Trinh et al., Science and Technology of Advanced Materials, 2021). The calculation holds the 4f electrons of Sm in the core, and so leaves out their moments.", "The measured magnetocrystalline anisotropy constant is 8.6 MJ/m³, at room temperature (quoted by Xu et al., Journal of Materials Chemistry C, 2024). The calculation holds the 4f electrons of Sm in the core, and so leaves out their moments.", "A real order can be non-collinear, or repeat over a longer distance than any of the few arrangements that are calculated.", "Measured: density 7.68 g/cm³ (rhombohedral, Th2Zn17 type).", "Measured: density 7.67 g/cm³."], "notes_on_the_results": {"notes": ["Through its 3 N, Sm shares corners with 3 Sm (Sm–N–Sm 180°). That count leaves out Fe.", "The formation energy is relative to rhombohedral Sm, ferromagnetic bcc Fe and N₂ molecules.", "The relaxed crystal is itself among the listed phases, one from the Materials Project, and the Materials Project or the COD lists a sample in its space group."]}, "run_times": {"relaxation_and_ground_state": ["The learned potential PET-OMat, first guess at the structure, which DFT may not use (22 atoms): 11 s on 4 vCPUs (AMD EPYC).", "Our DFT code, r²SCAN single point, 2 runs (22 atoms): 18 s (112 k-points, light settings) and 22 s (50 k-points, spin-polarised) on 4 vCPUs (AMD EPYC).", "Our DFT code, r²SCAN single point, 15 runs (spin-polarised): from 10 s (22 atoms, 112 k-points, light settings) to 72 s (22 atoms, 320 k-points) on 16 vCPUs (AMD EPYC), summing to 6.5 min.", "Our DFT code, r²SCAN relaxation, 3 runs (22 atoms, 175 k-points, spin-polarised): from 32 s (6 steps) to 77 s (5 steps) on 16 vCPUs (AMD EPYC), summing to 2.4 min.", "Our DFT code, r²SCAN single point, 4 runs (22 atoms, 112 k-points, spin-polarised, light settings): 29 s to 3.9 min each on 16 vCPUs (AMD EPYC), summing to 5.8 min.", "Our DFT code, r²SCAN single point with band energies (22 atoms, 400 k-points, bands at 98 k-points, spin-polarised): 69 s on 16 vCPUs (AMD EPYC).", "Together these used 4.3 vCPU-hours."]}}